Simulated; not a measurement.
{"formula": "MgZnCo4S8", "space_group": "F-43m", "property": "piezoelectric response", "method": {"name": "r²SCAN, from the Berry phases and stresses of strained cells, the Born charges and the vibrations at Γ, at 0 K", "program": "dft", "known_error": "In our tests of r²SCAN on three crystals like wurtzite, d₃₃ was 2 to 20% from the measured one, and a soft crystal's coefficients, or those whose electrons' and atoms' parts largely cancel, can be much further off."}, "notes": ["The coefficients are the independent ones of one domain, in Voigt's notation, with x along a and y in the plane of a and b. e is for a held strain, and d for a free crystal. Both change sign in the inverted crystal."], "values": {"largest_longitudinal_e_C_per_m2": 0.2, "largest_longitudinal_d_pC_per_N": 1.5, "largest_shear_d_pC_per_N": 2.6, "size_of_hydrostatic_d_pC_per_N": 0.0, "largest_longitudinal_g_mV_m_per_N": 13.5, "largest_thickness_coupling_k2_percent": 0.2, "largest_shear_thickness_coupling_k2_percent": 0.4, "largest_clamped_film_e31f_C_per_m2": 0.17, "largest_harvesting_figure_GPa": 0.26, "e_C_per_m2": {"e14": -0.17}, "d_pC_per_N": {"d14": -2.6}, "elastic_constants_GPa": {"C11": 162, "C12": 86.3, "C44": 66.2}}, "structure": {"cell": {"a": 9.672}, "sites": [["Mg", "4a", 0, 0, 0], ["Zn", "4c", 0.25, 0.25, 0.25], ["Co", "16e", 0.6254, 0.6254, 0.6254], ["S", "16e", 0.3898, 0.3898, 0.3898], ["S", "16e", 0.8576, 0.8576, 0.8576]], "relaxed_in": "r²SCAN", "starting_structure": "a calculated one from the Materials Project"}, "ground_state": {"method": "r²SCAN", "program": "dft", "energy_above_hull_meV_per_atom": 40, "magnetic_order": "none"}, "notes_on_the_results": {"notes": ["The longitudinal e is largest in size along [111], at −0.20 C/m². Of that, −0.06 comes from the electrons with the atoms held, and −0.14 from the atoms' shifts, to which the vibration at 191 cm⁻¹ (42% Mg, 37% S and 21% Co, by kinetic energy) gives −0.13.", "A plate's most nearly longitudinal thickness vibration has a coupling k² of up to 0.2%, with the plate's normal along [111]. Along it, the static permittivity with the cell held is 12.4, and the stiffness against stretching is 200 GPa. A shear thickness vibration's k² is up to 0.4%, with the normal along [110]. Its motion is along (x, y, z) = (0.00, 0.00, 1.00), with an e of 0.17 C/m² in size and a stiffness at zero field of 66.2 GPa. The static permittivity along that normal is 12.4.", "In a film that its substrate holds in the plane, the transverse coefficient e₃₁,f, which is the charge on its faces for a stretch in the plane, is up to 0.17 C/m² in size, with the film's normal along [001]. With that normal, e₃₁,f is −0.17 C/m² for a stretch along (x, y, z) = (0.71, 0.71, 0.00), against +0.17 for one across that. Of the −0.17, −0.05 comes from the electrons with the atoms held, and −0.12 from the atoms' shifts, to which the vibration at 191 cm⁻¹ (42% Mg, 37% S and 21% Co, by kinetic energy) gives −0.11. The harvesting figure e₃₁,f²/ε is up to 0.26 GPa, with the normal along [001], where the film's relative permittivity is 12.4.", "In size, the largest longitudinal d is 1.5 pC/N, along [111]. The largest voltage coefficient g of a plate with electrodes on its faces, which is d over the free crystal's permittivity, both along its normal, is 13.5 mV m/N, along [111]. The largest shear coefficient of any cut is 2.6 pC/N in size, with the field along [001], and the shear in the plane normal to the field. The crystal isn't polar, so an equal pressure on all sides gives no polarisation.", "The remaining notes are on the crystal's structure and ground state.", "At its size, the gap in r²SCAN is typically 20 to 40% too narrow, by our tests, and can be under half the real one."]}, "run_times": {"this_property": ["r²SCAN DFPT Γ-point phonons, permittivity and Born charges with their ground state (14 atoms, 5×5×5 k-mesh, further k-points of its own for the field's response): 55 s on 16 vCPUs (Intel Xeon).", "r²SCAN single point with Berry-phase polarisation, 3 runs (14 atoms, 5×5×5 k-mesh): 17 to 31 s each on 4 vCPUs (Intel Xeon), summing to 78 s.", "Together these used 20 vCPU-minutes."]}}